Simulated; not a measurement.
{"formula": "Sr7Au5", "space_group": "C2/m", "property": "plasma frequency and Fermi velocity", "method": {"name": "r²SCAN", "program": "The DFT code and BoltzTraP2 26.3.1", "known_error": "In our tests on 28 metals, its plasma frequencies missed the measured ones by 13% in the median and were mostly too high, most of all in the magnets Fe and FeSn, at 1.7 and 2.6 times the measured."}, "notes": ["BoltzTraP2 interpolated the bands from 2818 irreducible k-points. The sums over the Fermi surface are at 300 K, without spin–orbit coupling. The plasma frequency is Drude's, unscreened. All electrons are taken to have one mean free path λ, which isn't calculated. Correlations that make electrons heavier are left out."], "values": {"plasma_frequency_eV": 2.4, "rms_fermi_velocity_1e5_m_per_s": 3.96, "resistivity_times_mean_free_path_1e-16_ohm_m2": 36.6, "lowest_plasma_frequency_eV": 2.26, "highest_plasma_frequency_eV": 2.53, "resistivity_times_mean_free_path_along_best_axis_1e-16_ohm_m2": 33.0, "resistivity_times_mean_free_path_along_worst_axis_1e-16_ohm_m2": 40.8}, "structure": {"cell": {"a": 14.814, "b": 4.352, "c": 13.48, "beta": 104.89}, "sites": [["Sr", "2a", 0, 0, 0], ["Sr", "4i", 0.1559, 0, 0.5488], ["Sr", "4i", 0.2425, 0, 0.8563], ["Sr", "4i", 0.4612, 0, 0.7161], ["Au", "2d", 0, 0.5, 0.5], ["Au", "4i", 0.2013, 0, 0.3112], ["Au", "4i", 0.3829, 0, 0.0769]], "relaxed_in": "r²SCAN", "starting_structure": "a calculated one from the Alexandria database"}, "ground_state": {"method": "r²SCAN", "program": "dft", "energy_above_hull_meV_per_atom": 40, "magnetic_order": "none"}, "notes_on_the_results": {"notes": ["The plasma frequency is 2.53 eV at 18° from c, 2.40 at 18° from the normal to the bc plane and 2.26 along b, with a root mean square of 2.40. On their own k-mesh, these sums have 0.49 states per eV and atom at the Fermi level.", "The resistivity times λ is 33.0 × 10⁻¹⁶ Ω m² at 14° from [10−1], 37.0 at 9° from [101] and 40.8 along b, with a harmonic mean of 36.6.", "The remaining notes are on the crystal's structure and ground state.", "Spin–orbit coupling takes the ground state's density of states at the Fermi level from 0.51 to 0.39 per eV per atom."]}, "run_times": {"this_property": ["r²SCAN single point with band energies, 5 runs (12 atoms, 120 k-points): from 37 s (bands at 64 k-points) to 2.5 min (bands at 320 k-points) on 4 vCPUs, summing to 8.2 min.", "r²SCAN single point with band energies, 5 runs (12 atoms, 120 k-points): from 30 s (bands at 565 k-points) to 92 s (bands at 320 k-points) on 16 vCPUs, summing to 4.2 min.", "r²SCAN single point with band energies, 2 runs (12 atoms, 120 k-points): 4 s (bands at 939 k-points) and 4 s (bands at 940 k-points) on one H100 GPU.", "BoltzTraP2, band interpolation and Boltzmann transport, 5 runs (12 atoms, 6 bands): from 2 s (64 irreducible k-points) to 54 s (2,818 irreducible k-points) on 4 vCPUs (AMD EPYC), summing to 71 s.", "Together these used 1.7 vCPU-hours and 8 s of an H100."]}}